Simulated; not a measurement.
{"step": "Ru(Me-amd)2(CO)2* → Ru(Me-amd)(CO)2* + Me-amd*", "covered_by": "H*, 22 in the cell, or 13.6 a nm²", "abbreviations": {"Me-amd": "N,N'-dimethylacetamidinate, C4H9N2"}, "face": "RuAl(100)", "about": "Part of a network of reactions for the thermal atomic layer deposition of RuAl on itself. The slab was cut from the crystal at rev-vdW-DF2's lattice (a = 2.993 Å), and is 8.8 Å thick, with its lowest 57% of atoms held and Al outermost. In rev-vdW-DF2 it had the lowest surface energy of 8 endings of 5 low-index faces that aren't polar, each in its smallest cell, at chemical potentials midway between those of the film's equilibria with its two neighbouring solids. In rev-vdW-DF2's tests of this slab with Cl, CO and an adatom, a finer k-mesh than the energies' moved an energy of adsorption by up to 0.02 eV (0.9%), a wider cell (where the site was the same) by 0.02 eV (0.9%), and more held layers by 0.02 eV (1.2%), where the percentages are of those energies' mean size.", "method": "Plane-wave PAW DFT in our DFT code. rev-vdW-DF2 made the structures and vibrations, from starts that learned potentials proposed, and r²SCAN+rVV10, optB88-vdW and RPBE are single points on those structures. optB88-vdW is close kin to rev-vdW-DF2, so their agreement shows little. RPBE has no dispersion, so it binds large fragments too weakly, to the slab and to each other. A star marks what is adsorbed. Energies are electronic, with no zero-point energy unless they say so. PET-MAD ran with D3 dispersion. The slab is Al72Ru54, with its lowest 72 atoms held, in a cell of 1.61 nm² by 30 Å, with a dipole correction. Its k-mesh is 2×2 shifted for structures and 3×3 for energies, which are extrapolated from a Gaussian smearing of 0.2 eV. Each energy had a search for lower electronic states. rev-vdW-DF2's also tested for a magnet, and the other methods have spin only where it found one. In a bond or a structure the slab's atoms are marked (s) and the layer's (l), and z is from the slab's highest atom under the layer alone. Atoms count as bonded within 1.22 times the sum of their covalent radii plus 0.1 Å, and hollows of different stacking aren't told apart. Wavenumbers are with the slab held still, so by the reduced mass the stretch of a bond to one of its atoms is too low, by up to about half where that atom is much the lighter. The layer is held still too, so the stretch of a heavy atom's bond to one of its light atoms can be several times too low. The layer's copies are spectators, and whatever the equation names is added to them. Every structure has that same count, which stay whole on the slab but are arranged anew, and its energy is taken against the layer alone, as its own search arranged it, which needn't be the lowest way. What is added can squeeze the spectators into the rest of a small cell, which can cost more than on a wide face at this coverage. Only a metal atom that is added, bare or in a complex, may bond to spectators, and not if one of its ligands is their like. Any other bond to one counts as another species, and so as another step. Whether such a layer would form, or last at a process's temperature, isn't tested here. Each reactant and product is at its lowest found, in a cell of its own with the whole layer. But Ru(Me-amd)2(CO)2* was sought by landing the free molecule, so a lower form may lie behind a barrier. A path may pass through such a form, and the values still count from the given one.", "the_layer_alone_in_rev-vdW-DF2": {"copies_by_their_bonds": {"H to 1 Ru": 13, "H to 1 Al": 9}}, "search": "The learned potential PET-MAD began 32 scans, tried tops in 32 further arrangements of the spectators, and refined the lowest. A further search put DFT's top on the clean face among the spectators. Another search began from a low pose of Ru(Me-amd)2(CO)2* that DFT had relaxed. DFT tried only the lowest few paths, and a lower one may exist. Moves between sites, of the spectators too, are taken to be faster than the step.", "known_errors": ["Against 15 barriers of small molecules on Ru, Rh, Ir and NiAl, derived from measurements (three are those of functionals that match molecular beams, one of them RPBE), the mean absolute error was 0.41 eV (46% of the mean size) in rev-vdW-DF2, 0.50 (55%) in r²SCAN+rVV10, 0.35 (39%) in optB88-vdW and 0.16 (18%) in RPBE. On average rev-vdW-DF2 put the 7 from the gas 0.56 eV (77%) too low, the 5 splittings on the surface 0.29 eV (31%) too low and the 3 recombinations 0.28 eV (22%) too high. In rev-vdW-DF2, 29 differences between them of over 0.2 eV (0.87 on average) were 58% off, and 86% had the right sign. So rev-vdW-DF2 missed our pass mark (0.2 eV and 25%, with differences under 50% off and 85% right in sign). RPBE met it. Trends between faces are barely tested. No measured case had a halogen, a precursor or a large ligand, or was on Mo or a silicide.", "In all 26 whole reactions that were checked against tabulated enthalpies (of metal halides, carbonyls and RuO₄), all four methods put the way from the gaseous precursor to the film too far uphill, by a mean 1.6 to 1.9 eV a molecule (47% to 57% of the mean size). Their spread doesn't show this error, and how it's shared among the steps is unknown.", "That check is of clean faces. Among spectators only two values were checked, water's binding among O on Ru and CO's barrier to burning among O on Rh (with 0.44 of a layer, against the measured 0.5), and the mean absolute error was 0.18 eV (20% of the mean size) in rev-vdW-DF2, 0.33 (37%) in r²SCAN+rVV10, 0.18 (21%) in optB88-vdW and 0.27 (30%) in RPBE. These are too few for a pass.", "A lower arrangement may exist. A fragment that is no step's reactant has seldom had such a start.", "Of 161 random states and tops on covered faces, a search twice as long from another seed found one lower by over 0.1 eV for 29 (18%), by 1.12 eV at most, and only a higher one for 25. It found one for 1 of the 2 that had none.", "In 14 random cases with no spin in the narrower cells, VASP's r²SCAN+rVV10 gave the saddles' heights over their two ends within 0.008 eV of this program's on average (1.0% of their mean size), and 0.04 eV at worst."], "outcome": "The top is a saddle that was converged on DFT's forces, with a negative curvature along its mode. DFT relaxations from its two sides gave the structures before and after it. Those could stop at 0.05 eV/Å, so either may be a shelf and no true minimum. It's the highest point of a path of several stages, not all of which DFT followed. The reactants are still whole on both sides of this saddle, so it only changes how they're bound. A further search went on from there towards the products, and its top lies 0.33 eV lower in rev-vdW-DF2, though that is no converged saddle.", "top_above_the_reactants_eV": {"covered": {"r²SCAN+rVV10": 1.19, "RPBE": 0.98}, "clean": {"rev-vdW-DF2": 1.0, "r²SCAN+rVV10": 1.0, "optB88-vdW": 0.98, "RPBE": 0.79}}, "top_above_the_free_molecule_eV": {"covered": {"r²SCAN+rVV10": -2.55, "optB88-vdW": -2.63, "RPBE": 0.07, "signs": "differ, but only by RPBE's"}, "clean": {"rev-vdW-DF2": -1.19, "r²SCAN+rVV10": -1.24, "optB88-vdW": -1.45, "RPBE": 0.72}}, "rise_of_the_top_from_the_clean_face_eV": {"r²SCAN+rVV10": -1.31, "RPBE": -0.65, "signs": "agree"}, "rates": {"about": "By transition-state theory, at kT/h over the highest in free energy of the top and the two sides, with no tunnelling, diffusion or count of equivalent paths. Where two fragments meet, a constant is per site, and is to be multiplied by both coverages. The adsorbate's atoms vibrate harmonically on a rigid slab, with imaginary modes and those under 50 cm⁻¹ raised to that, which understates the entropy of what is loosely bound. They leave out the layer's own vibrations and the entropy of its arrangements. The products apart have no energy here, so no rise to them is counted.", "°C": [200, 300, 400], "forward": {"rev-vdW-DF2_zero_point_change_to_the_top_eV": 0.01, "rev-vdW-DF2_prefactor_over_the_top_at_300_°C_per_s": "6.7e+12", "log10_rate_constant_per_s": {"rev-vdW-DF2": [0.2, 2.4, 3.9], "r²SCAN+rVV10": [0.1, 2.3, 3.9], "optB88-vdW": [0.3, 2.5, 4.0], "RPBE": [2.3, 4.2, 5.5], "range": [2.2, 1.9, 1.6], "range_without_RPBE": [0.2, 0.2, 0.1]}}, "from_the_gas": {"about": "Of an ideal gas that is trapped at every collision, and then either leaves or takes this step, on 15 sites a nm². It assumes a free way to where the path begins, which may be a ready hole in the layer, so the real chance may be orders of magnitude lower.", "collisions_per_site_and_s_at_10_Pa": [4500.0, 4100.0, 3700.0], "log10_chance_per_collision_if_the_way_in_is_free": {"rev-vdW-DF2": [0.0, 0.0, 0.0], "r²SCAN+rVV10": [0.0, 0.0, 0.0], "optB88-vdW": [0.0, 0.0, 0.0], "RPBE": [-11.4, -11.2, -11.0], "range": [11.4, 11.2, 11.0], "range_without_RPBE": [0.0, 0.0, 0.0]}}}, "in_rev-vdW-DF2": {"apart": {"Ru(Me-amd)2(CO)2*": "Ru to 1 Al; N to 1 Al; C to 1 Al (×2); O to 1 Al (×2)"}, "along_the_path": {"before": {"eV_against_the_top_on_the_structures_mesh": -0.24, "parting_Ru1–N27_Å": 2.21, "bonded": "N to 1 Al; O to 1 Al (×2); C to 1 Al"}, "top": {"eV_against_the_top_on_the_structures_mesh": 0.0, "parting_Ru1–N27_Å": 2.21, "bonded": "N to 1 Al; O to 1 Al (×2); C to 2 Al"}, "after": {"eV_against_the_top_on_the_structures_mesh": -0.47, "parting_Ru1–N27_Å": 2.33, "bonded": "N to 1 Al (×2); O to 1 Al (×2); C to 1 Al"}}, "at_the_top": {"bonds_to_the_slab_Å": {"N27–Al(s)": [2.04], "O33–Al(s)": [2.19], "C34–Al(s)": [1.98, 2.55], "O35–Al(s)": [1.87]}, "own_bonds_Å": {"Ru1–N6": 2.04, "C2–N6": 1.45, "N6–C7": 1.34, "C7–C8": 1.5, "C7–N12": 1.33, "N12–C13": 1.45, "Ru1–N21": 2.48, "C17–N21": 1.46, "Ru1–C22": 2.51, "N21–C22": 1.31, "C22–C23": 1.5, "Ru1–N27": 2.21, "C22–N27": 1.41, "N27–C28": 1.48, "Ru1–C32": 1.78, "C32–O33": 1.21, "Ru1–C34": 1.92, "C34–O35": 1.3}, "bader_charge_e": -1.76, "bader_charges_e": {"Ru1": 1.06, "C2": 0.36, "N6": -1.12, "C7": 1.02, "C8": 0.01, "N12": -1.15, "C13": 0.36, "C17": 0.31, "N21": -1.15, "C22": 0.9, "C23": -0.0, "N27": -1.25, "C28": 0.29, "C32": 0.73, "O33": -1.27, "C34": 0.0, "O35": -1.28}, "work_function_eV": {"the_layer_alone": 5.13, "with_it": 3.92}, "wavenumbers_cm-1": "81i 37 46 58 64 72 81 83 91 100 102 115 128 134 146 152 169 188 194 200 212 227 233 247 269 285 298 324 340 354 366 381 428 434 502 505 531 537 543 548 576 579 589 598 773 793 834 926 937 997 1007 1010 1042 1070 1074 1079 1088 1096 1109 1112 1133 1137 1191 1238 1264 1333 1345 1381 1384 1392 1398 1412 1413 1420 1424 1425 1435 1436 1441 1448 1449 1452 1453 1486 1522 1529 1677 2866 2880 2896 2900 2910 2950 2950 2965 2965 2969 2986 3002 3006 3019 3027 3032 3051 3062", "to_the_nearest_spectators_Å": ["H30–H(l) 2.02", "H25–H(l) 2.21", "C34–H(l) 2.41"]}}, "notes": ["On the clean face, the saddle's mode hardly changes the reacting Ru–N distance, so it's mainly another motion, such as a turn, a slide or an approach to the slab.", "The two faces' tops are bound in unlike ways, so their difference includes a change of path."], "doubts": ["The barrier to getting through the layer from the gas has no estimate here, and may be what limits this step."], "run_times": ["a search for a fragment's layers with the learned potential PET-MAD (164 atoms): 2,407 s on 16 vCPUs (Intel Xeon).", "anneals by molecular dynamics, and relaxations with a learned potential, and not DFT (148 atoms): 83 s on one shared H100.", "relaxations with a learned potential, and not DFT (148 atoms): 1 s on one shared H100.", "rev-vdW-DF2 relaxation of a slab in our DFT code, 4 runs (148 atoms): 71 to 135 s each on 16 vCPUs (AMD EPYC, Intel Xeon).", "rev-vdW-DF2 single point on a slab in our DFT code, with a search for lower electronic states, 4 runs (148 to 183 atoms): 125 to 698 s each on 16 vCPUs (AMD EPYC, Intel Xeon).", "a search for a fragment's poses with the learned potential PET-MAD (161 atoms): 1,604 s on 16 vCPUs (AMD EPYC).", "a search for a step's saddles with the learned potential PET-MAD, 5 runs (161 to 183 atoms): 3,348 to 5,284 s each on 16 vCPUs (AMD EPYC, Intel Xeon).", "a search for a fragment's poses among spectators with the learned potential PET-MAD (183 atoms): 2,021 s on 16 vCPUs (AMD EPYC).", "rev-vdW-DF2 search for a saddle and its ends in our DFT code, with the learned potential PET-MAD choosing the steps, 3 runs (183 atoms): 1,492 to 23,763 s each on 16 vCPUs (AMD EPYC, Intel Xeon).", "r²SCAN+rVV10 single point on a slab in our DFT code, with a search for lower electronic states, 2 runs (148 to 183 atoms): 292 to 495 s each on 16 vCPUs (AMD EPYC, Intel Xeon).", "optB88-vdW single point on a slab in our DFT code, with a search for lower electronic states, 2 runs (148 to 183 atoms): 82 to 226 s each on 16 vCPUs (AMD EPYC, Intel Xeon).", "RPBE single point on a slab in our DFT code, with a search for lower electronic states, 2 runs (148 to 183 atoms): 68 to 156 s each on 16 vCPUs (AMD EPYC, Intel Xeon).", "rev-vdW-DF2 relaxation of a held top in our DFT code, with the learned potential PET-MAD choosing the steps, 2 runs (183 atoms): 414 to 1,286 s each on 16 vCPUs (AMD EPYC, Intel Xeon).", "rev-vdW-DF2 force constants of an adsorbate by finite differences in our DFT code, 6 runs (183 atoms): 1,686 to 3,188 s each on 16 vCPUs (Intel Xeon)."]}